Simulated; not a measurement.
{"series": "Zn in place of Al at the grain boundaries of RhAl (CsCl type)", "what_changes": "the boundary", "about": "These values are gathered from the members' own records, and the series may have further members that aren't given here. A pair of members is compared in the methods that have both. The methods disagree on it if two put it in opposite orders, each by more than any stated margin, and it's otherwise too close to tell if one is within that margin. Signs are counted likewise. A percentage is null where the mean size is within the margin. Agreement between methods doesn't show that they're right.", "quantities": [{"quantity": "segregation energy, in eV: the guest's lowest form at the boundary less its lowest in the bulk, so negative where it's bound", "methods_and_checks": ["r²SCAN relaxations, from a learned potential's search, with the other methods as single points on those structures, scaled to their own lattices. They're at 0 K, with one guest in a small periodic cell. A guest is kept to its named sort of site, in the bulk too, though it may prefer another. In our tests on 6 cases in conducting compounds, twice the area moved the lowest segregation energy by 0.03 eV on average (3% of the mean size, and at most 0.05 eV), and the change in the work of separation by 0.02 eV on average (2% of the mean size, and at most 0.03 eV). Harder searches on other potentials found a form over 0.05 eV lower, in the bulk or at the boundary, in 1 of 20 random cases, and on the faces in 1 of 20. The wider cells were of NiAl, RuAl and TiN, the searches were in those, ZrN and TaN, and neither had a silicide or an antisite. Too few measurements could be compared to pass or fail our segregation energies in conducting compounds. Against the only one, a loosely measured free energy in NiAl, r²SCAN bound the guest too strongly, by 438% of the measured size."], "members": [{"member": "Σ3 (112)[1-10] symmetric tilt boundary", "r²SCAN": -0.01, "PBEsol": -0.02, "RPBE": -0.02}, {"member": "Σ5 (310)[001] symmetric tilt boundary", "r²SCAN": -0.12, "PBEsol": -0.13, "RPBE": -0.11}, {"member": "Σ3 (111)[1-10] symmetric tilt boundary", "r²SCAN": -0.12, "PBEsol": -0.14, "RPBE": -0.12}], "agreement": {"margin": 0.05, "all methods": {"on_each_member's_sign": {"agree": 2, "disagree": 0, "too_close_to_tell": 1}, "on_each_pair's_order": {"agree": 2, "disagree": 0, "too_close_to_tell": 1}}, "PBEsol against r²SCAN": {"on_each_member's_sign": {"agree": 2, "disagree": 0, "too_close_to_tell": 1}, "on_each_pair's_order": {"agree": 2, "disagree": 0, "too_close_to_tell": 1}, "mean_difference": -0.0133, "mean_absolute_difference_as_percent_of_the_mean_size": 16.0, "mean_absolute_difference_in_changes_between_members_as_percent_of_their_mean_size": 9.1}, "RPBE against r²SCAN": {"on_each_member's_sign": {"agree": 2, "disagree": 0, "too_close_to_tell": 1}, "on_each_pair's_order": {"agree": 2, "disagree": 0, "too_close_to_tell": 1}, "mean_difference": 0.0, "mean_absolute_difference_as_percent_of_the_mean_size": 8.0, "mean_absolute_difference_in_changes_between_members_as_percent_of_their_mean_size": 18.2}}}, {"quantity": "change in the ideal work of separation, in eV for each guest, when the boundary is parted into two free faces, with the guest in its lowest form on or just under either face", "methods_and_checks": ["r²SCAN relaxations, from a learned potential's search, with the other methods as single points on those structures, scaled to their own lattices. They're at 0 K, with one guest in a small periodic cell. A guest is kept to its named sort of site, in the bulk too, though it may prefer another. In our tests on 6 cases in conducting compounds, twice the area moved the lowest segregation energy by 0.03 eV on average (3% of the mean size, and at most 0.05 eV), and the change in the work of separation by 0.02 eV on average (2% of the mean size, and at most 0.03 eV). Harder searches on other potentials found a form over 0.05 eV lower, in the bulk or at the boundary, in 1 of 20 random cases, and on the faces in 1 of 20. The wider cells were of NiAl, RuAl and TiN, the searches were in those, ZrN and TaN, and neither had a silicide or an antisite. Too few measurements could be compared to pass or fail our changes to cohesion in conducting compounds. r²SCAN had the right sign for 0 of 2 guests that mechanical tests find to strengthen NiAl's boundaries, or for 2 of 2 with the guest left where the cut finds it. No other compound was checked."], "members": [{"member": "Σ3 (112)[1-10] symmetric tilt boundary", "r²SCAN": -0.02, "PBEsol": 0.0, "RPBE": -0.16}, {"member": "Σ5 (310)[001] symmetric tilt boundary", "r²SCAN": -0.03, "PBEsol": -0.01, "RPBE": -0.21}, {"member": "Σ3 (111)[1-10] symmetric tilt boundary", "note": "So its faces are metastable, and the value of a guest that disturbs them is unsure by up to about 0.3 eV. ", "r²SCAN": 0.12, "PBEsol": 0.13, "RPBE": -0.12}], "agreement": {"margin": 0.05, "all methods": {"on_each_member's_sign": {"agree": 0, "disagree": 1, "too_close_to_tell": 2}, "on_each_pair's_order": {"agree": 1, "disagree": 0, "too_close_to_tell": 2}}, "PBEsol against r²SCAN": {"on_each_member's_sign": {"agree": 1, "disagree": 0, "too_close_to_tell": 2}, "on_each_pair's_order": {"agree": 2, "disagree": 0, "too_close_to_tell": 1}, "mean_difference": 0.0167, "mean_absolute_difference_as_percent_of_the_mean_size": 29.4, "mean_absolute_difference_in_changes_between_members_as_percent_of_their_mean_size": 6.7}, "RPBE against r²SCAN": {"on_each_member's_sign": {"agree": 0, "disagree": 1, "too_close_to_tell": 2}, "on_each_pair's_order": {"agree": 1, "disagree": 0, "too_close_to_tell": 2}, "mean_difference": -0.187, "mean_absolute_difference_as_percent_of_the_mean_size": 329.4, "mean_absolute_difference_in_changes_between_members_as_percent_of_their_mean_size": 66.7}}}]}